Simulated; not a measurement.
{"reaction": "ZnCl(NEtMe) → Zn(NEtMe) + Cl", "what": "Loss of Cl from chloro(ethylmethylamido)zinc as a radical, in the gas", "ligands": {"NEtMe": "ethylmethylamido"}, "about": "Each species is calculated as one uncharged molecule in vacuum, in its lowest form found, whatever its form in a real solid, liquid or vapour. Molecules are chosen to fill series, and some have never been made.", "series": ["Loss of X from Zn(NEtMe)X as a radical, in the gas", "Loss of Cl from ZnClZ as a radical, in the gas"], "method": {"program": "The DFT code, in Gaussian basis sets, with all electrons and scalar relativity (X2C).", "structures": "Shapes, conformers and spins were searched with the learned potential OrbMol-v2. The lowest few of each spin were then relaxed in PBE0-D3(BJ), which also gave the harmonic vibrations. That used x2c-TZVPPall on C and H, and the energies' basis on other atoms.", "energies": "Single points on those structures, each with a search for lower electronic states, in x2c-TZVPPall (quadruple zeta from K on) with added diffuse functions, and with no counterpoise correction. Open shells are unrestricted, and so is a singlet where that lowers it. Each species has the spin that is lowest in ωB97M-V, which is the main method. ωB97M(2) is a double hybrid.", "CCSD(T)": "On restricted Hartree–Fock orbitals, in x2c-TZVPPall, plus MP2's change on going to x2c-QZVPPall with added diffuse functions. Hf to Hg instead have cc-pwCVTZ-PP and cc-pwCVQZ-PP, with core potentials. The valence is correlated, with any shells just under it, and the rest is frozen. It isn't extrapolated to a complete basis.", "thermal_terms": "An ideal gas at 1 bar, of rigid rotors with PBE0-D3(BJ)'s unscaled harmonic vibrations. The entropy of modes under about 100 cm⁻¹ is damped by Grimme's formula. Only one conformer counts, so entropies and free energies of floppy molecules are rough. All the methods share these terms, and the spin–orbit shift.", "charges_and_bond_orders": "Intrinsic charges and spin populations come from the DFT code's own form of intrinsic atomic orbitals, and bond orders are Wiberg–Mayer indices in similar orbitals.", "spin_orbit_coupling": "Only degenerate radicals' first-order lowering is counted, from their PBE0 orbitals, or for a free atom from the DFT code's built-in PBE atom."}, "check_against_measurements": "On 36 measured main-group bond enthalpies (nearly all to H, halogens or alkyls, and none of them to Ga or In), ωB97M-V is off by a mean of 10 kJ/mol (3.1%), and passes the marks that were set beforehand. Its changes between like molecules are 18% off, and 40 of the 40 clear ones have the right sign. The other methods' mean errors are PBE0-D3(BJ) 4.7% on 39, r²SCAN-D4 5.4% on 39, ωB97M(2) 3.3%, CCSD(T) 3.3% on 38. Cases that the two ωB97M functionals were probably fitted to don't count for those.", "check_of_the_search": "Of 139 random reactions that were searched again, with 2.5 times the effort and other random starts, 0 of 263 species and 2 of 32 saddles came out over 4 kJ/mol lower. The largest fall in a barrier was 41 kJ/mol (13%). The reaction enthalpies moved by a mean of 0.1 kJ/mol (0.04%). That leaves out 1 whose repeat hadn't ended.", "products_less_reactants": {"enthalpy_at_298_K_kJ_per_mol": {"ωB97M-V": 453.3, "PBE0-D3(BJ)": 443.2, "r²SCAN-D4": 443.1, "ωB97M(2)": 450.4, "CCSD(T)": 452.5}, "agreement": "The 5 values agree on its sign. They span 10 kJ/mol, or 2% of ωB97M-V's.", "its_parts_kJ_per_mol": {"ωB97M-V electronic energy": 461.1, "spin–orbit shift": -3.7, "PBE0-D3(BJ) zero-point energy": -5.5, "heating to 298 K": 1.4}, "PBE0-D3(BJ)_entropy_at_298_K_J_per_mol_K": 134, "ωB97M-V_Gibbs_energy_at_1_bar_kJ_per_mol": {"298 K": 413, "500 K": 384, "700 K": 355}, "D3(BJ)_dispersion's_part_of_PBE0's_value_kJ_per_mol": 4.6}, "the_broken_bond_in_PBE0-D3(BJ)": {"ligand": "Cl", "distances_Å": {"Zn–Cl": 2.075}, "bond_order": 0.49, "relaxed_force_constant_N_per_m": 259, "ligand's_intrinsic_charge_e": -0.69, "ligand's_Bader_charge_e": -0.59, "electronic_energy_to_part_the_unrelaxed_fragments_kJ_per_mol": 456, "their_relaxation_afterwards_kJ_per_mol": {"the rest": -6, "the ligand": 0}}, "ceilings_on_the_rate": {"method": "A rough ceiling, as no path was searched: the equilibrium constant, times the rate at which the two products would rejoin if every collision of hard spheres 5 Å across did so, and at most kT/h. A barrier to rejoining, a change of spin or the need to line up makes the real rate lower, perhaps by powers of ten. It's the forward rate alone, in the high-pressure limit, so a small molecule at a reactor's pressure can be far slower, and a surface far faster. The rates aren't checked against measurements, and an error of 10 kJ/mol changes one 8-fold at 300 °C. The methods share their entropies, whose error can be tenfold too, and isn't in the spread.", "200 °C": {"log10_of_the_rate_per_s": {"ωB97M-V": -33.0, "PBE0-D3(BJ)": -31.9, "r²SCAN-D4": -31.9, "ωB97M(2)": -32.7, "CCSD(T)": -32.9}, "spread_across_methods_in_powers_of_ten": 1.1, "in_ωB97M-V": {"set_by": "the products' parting", "ΔH_kJ_per_mol": 453, "log10_of_the_prefactor_of_exp(−ΔH/RT)_per_s": 17.1}}, "300 °C": {"log10_of_the_rate_per_s": {"ωB97M-V": -24.2, "PBE0-D3(BJ)": -23.3, "r²SCAN-D4": -23.3, "ωB97M(2)": -24.0, "CCSD(T)": -24.2}, "spread_across_methods_in_powers_of_ten": 0.9, "in_ωB97M-V": {"set_by": "the products' parting", "ΔH_kJ_per_mol": 453, "log10_of_the_prefactor_of_exp(−ΔH/RT)_per_s": 17.1}}, "400 °C": {"log10_of_the_rate_per_s": {"ωB97M-V": -18.1, "PBE0-D3(BJ)": -17.3, "r²SCAN-D4": -17.3, "ωB97M(2)": -17.8, "CCSD(T)": -18.0}, "spread_across_methods_in_powers_of_ten": 0.8, "in_ωB97M-V": {"set_by": "the products' parting", "ΔH_kJ_per_mol": 453, "log10_of_the_prefactor_of_exp(−ΔH/RT)_per_s": 17.1}}}, "species": [{"species": "ZnCl(NEtMe)", "name": "chloro(ethylmethylamido)zinc", "formula": "C3H8ClNZn", "spin": "singlet", "starts_relaxed": {"by the learned potential": 32, "by DFT, until clearly higher": 1}, "in_PBE0-D3(BJ)": {"bonds_to_the_centre": [{"ligand": "Cl", "count": 1, "distances_Å": {"Zn–Cl": 2.075}, "bond_order": 0.49, "relaxed_force_constant_N_per_m": 259, "ligand's_intrinsic_charge_e": -0.69}, {"ligand": "NEtMe", "count": 1, "distances_Å": {"Zn–N": 1.793}, "bond_order": 0.54, "relaxed_force_constant_N_per_m": 364, "ligand's_intrinsic_charge_e": -0.65}], "angles_degrees": {"Cl–Zn–N": [179]}, "centre's_charge_e": {"intrinsic": 1.33, "Bader": 1.08}, "dipole_moment_D": 2.41, "highest_filled_level_eV": -6.07, "orbital_gap_eV": 5.32, "zero_point_energy_kJ_per_mol": 290.8, "entropy_at_298_K_J_per_mol_K": 392, "strongest_harmonic_infrared_bands_[cm⁻¹,km/mol]": [[1222, 73], [1280, 60], [2950, 76], [2965, 220], [2999, 44]], "atoms_Å": "Zn 0.000 0.000 0.000; Cl 1.694 -0.388 1.135; C -2.205 -1.903 -0.506; C -2.493 -0.590 -1.200; N -1.448 0.375 -0.989; C -1.684 1.638 -1.635; H -2.113 -1.763 0.577; H -1.278 -2.349 -0.880; H -3.004 -2.625 -0.673; H -3.456 -0.193 -0.838; H -2.629 -0.773 -2.278; H -1.780 1.527 -2.725; H -2.608 2.114 -1.276; H -0.866 2.337 -1.451"}}, {"species": "Zn(NEtMe)", "name": "(ethylmethylamido)zinc", "formula": "C3H8NZn", "spin": "doublet", "⟨S²⟩_in_ωB97M-V": 0.756, "starts_relaxed": {"by the learned potential": 24, "by DFT, until clearly higher": 3}, "in_PBE0-D3(BJ)": {"bonds_to_the_centre": [{"ligand": "NEtMe", "count": 1, "distances_Å": {"Zn–N": 1.896}, "bond_order": 0.55, "relaxed_force_constant_N_per_m": 128, "ligand's_intrinsic_charge_e": -0.65}], "centre's_charge_e": {"intrinsic": 0.65, "Bader": 0.46}, "centre's_intrinsic_spin_population": 0.64, "dipole_moment_D": 0.45, "highest_filled_level_eV": -5.47, "orbital_gap_eV": 2.9, "zero_point_energy_kJ_per_mol": 285.2, "entropy_at_298_K_J_per_mol_K": 361, "strongest_harmonic_infrared_bands_[cm⁻¹,km/mol]": [[2932, 114], [2950, 114], [2961, 77], [2997, 48], [3098, 33]], "atoms_Å": "Zn 0.000 0.000 0.000; C -2.528 -1.767 -0.338; C -2.243 -0.918 -1.558; N -1.402 0.213 -1.259; C -1.121 1.004 -2.431; H -1.613 -2.231 0.046; H -2.964 -1.163 0.460; H -3.224 -2.574 -0.575; H -3.198 -0.538 -1.957; H -1.822 -1.551 -2.358; H -0.458 1.838 -2.190; H -2.052 1.435 -2.827; H -0.659 0.435 -3.254"}}, {"species": "Cl", "name": "chlorine atom", "formula": "Cl", "smiles": "[Cl]", "spin": "doublet", "⟨S²⟩_in_ωB97M-V": 0.752}], "run_times": ["search over shapes, conformers and spins, with the learned potential OrbMol-v2, 2 runs (13 to 14 atoms): 39 to 45 s each on 4 vCPUs (AMD EPYC).", "PBE0-D3(BJ) relaxations and vibrations, in the DFT code (14 atoms): 59 s on 8 vCPUs (AMD EPYC).", "single points in four functionals, with PBE0's charges and bond orders, in the DFT code (14 atoms): 59 s on 8 vCPUs (AMD EPYC).", "PBE0-D3(BJ) relaxations and vibrations, in the DFT code, 2 runs (1 to 13 atoms): 5 to 238 s each on 4 vCPUs (AMD EPYC, Intel Xeon).", "single points in four functionals, with PBE0's charges and bond orders, in the DFT code, 2 runs (1 to 13 atoms): 7 to 114 s each on 4 vCPUs (AMD EPYC, Intel Xeon).", "CCSD(T) in a triple-zeta basis, and MP2 in a quadruple-zeta one, in the DFT code, 2 runs (13 to 14 atoms): 134 to 487 s each on 16 vCPUs (AMD EPYC).", "CCSD(T) in a triple-zeta basis, and MP2 in a quadruple-zeta one, in the DFT code (1 atoms): 4 s on 4 vCPUs (AMD EPYC).", "PBE0-D3(BJ) single points of the two unrelaxed fragments, in the DFT code (13 atoms): 13 s on 4 vCPUs (AMD EPYC)."]}